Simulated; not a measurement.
{"formula": "NbV2Se2S4", "space_group": "P3m1", "property": "magnetic ground state among collinear orders", "method": {"name": "r²SCAN+rVV10", "program": "dft", "known_error": "On metals of V to Ni other than oxides and halides in our tests, it told rightly whether a magnet has a net moment or is an antiferromagnet in 82 of 96, made strong magnets' net moments 14% too large on average, and gave moments to 13 of 22 that have no magnetic order. Its competing phases and elements may have used any of our builds. Put on one zero, their energies agreed within 0.13 meV per atom in nine of ten, but about one magnetic run in fifty ended in another state."}, "notes": ["The moments are spins alone, and a site's is that within a sphere whose radius is about 0.4 of its atom's shortest bond.", "A label such as V1 counts that element's sites, in the structure's order.", "The polarisation is averaged over about 0.1 eV.", "Moments that are too large can reverse the polarisation's sign, as they do in iron.", "In our tests, without rVV10, r²SCAN made most magnetic metals' net moments too large, a few by over half. A weak moment can be several times too large, and even a large one may not be real.", "Without a U, r²SCAN+rVV10 can turn an insulating sulfide or selenide with moments into a metal, as r²SCAN did GaV₄S₈ in our tests, though most such metals had no gap in HSE06 either."], "caution": "Some of these results are doubtful; see the notes after them.", "values": {"magnetic_order": "ferrimagnetic", "kind_of_order_is_decided_in_this_method": false, "net_moment_μB_per_formula_unit": 0.91, "magnetisation_T": 0.059, "site_moments_μB": {"Nb": 0.48, "V1": -0.99, "V2": 1.0, "S1": -0.08, "S2": -0.09, "S3": 0.08, "S4": 0.08}, "spin_polarisation_at_fermi_level_percent": 8, "list_of_orders": [{"order": "the ground state's order (spins opposed in all of the V1–V2 pairs at 6.28 Å, none of the Nb–V2 pairs at 6.56 Å and all of the Nb–V1 pairs at 6.84 Å)", "energy_meV_per_magnetic_atom": -1.2}, {"order": "spins opposed in all of the V1–V2 pairs at 6.28 Å, all of the Nb–V2 pairs at 6.56 Å and all of the Nb–V1 pairs at 6.84 Å", "energy_meV_per_magnetic_atom": -0.9}, {"order": "spins opposed in none of the V1–V2 pairs at 6.28 Å, none of the Nb–V2 pairs at 6.56 Å and all of the Nb–V1 pairs at 6.84 Å", "energy_meV_per_magnetic_atom": -0.5}, {"order": "Nb opposed to V (spins opposed in none of the V1–V2 pairs at 6.28 Å, all of the Nb–V2 pairs at 6.56 Å and all of the Nb–V1 pairs at 6.84 Å)", "energy_meV_per_magnetic_atom": -0.2}, {"order": "parallel spins", "energy_meV_per_magnetic_atom": 0}]}, "structure": {"cell": {"a": 3.285, "c": 19.127}, "sites": [["Nb", "1a", 0, 0, 0], ["V", "1a", 0, 0, 0.3572], ["V", "1b", "1/3", "2/3", 0.6706], ["Se", "1b", "1/3", "2/3", 0.0907], ["Se", "1b", "1/3", "2/3", 0.9094], ["S", "1a", 0, 0, 0.5946], ["S", "1a", 0, 0, 0.7466], ["S", "1b", "1/3", "2/3", 0.2812], ["S", "1b", "1/3", "2/3", 0.4334]], "relaxed_in": "r²SCAN+rVV10", "starting_structure": "a calculated one from the Alexandria database"}, "ground_state": {"method": "r²SCAN+rVV10", "program": "dft", "energy_above_hull_meV_per_atom": 115}, "notes_on_the_results": {"notes": ["By their coarse meshes of k-points, the list's energies can be several meV off.", "The magnetic order is undecided, since the lowest states are too close to rank with confidence. One of them has opposed spins and no net moment, and the values are for another. Spins are parallel out to 5.69 Å, and opposed in all of the V1–V2 pairs at 6.29 Å and in none of the Nb–Nb pairs at 6.57 Å.", "This is the lowest state found from 18 collinear starts. The list's distances and energies, per Nb or V atom, are from rougher runs with fewer k-points, on the structure relaxed from parallel spins. With the two compared states relaxed and with the full k-points, this state lies 1.3 meV per Nb or V atom below parallel spins. The list leaves out further states, from −0.5 up."]}}